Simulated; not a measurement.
{"formula": "V5W4Ru", "space_group": "P4/mmm", "property": "relaxed structure and formation energy", "method": {"name": "r²SCAN", "program": "dft", "known_error": "On alloys and other crystals with few anions or none in our tests, it missed measured formation enthalpies by 0.05 eV per atom and volumes by 1.5% on average. Its competing phases and elements may have used any of our builds. Put on one zero, their energies agreed within 0.13 meV per atom in nine of ten, but about one magnetic run in fifty ended in another state."}, "notes": ["A learned potential took the relaxation's first steps, and DFT finished it. No distortion of lower symmetry was looked for, except any that an order of spins or orbitals brings, so the crystal may be unstable against one.", "The values with spin–orbit coupling rest on a further run, with no atom moved. All the others leave it out.", "The hull is built from a list of measured and predicted phases of these elements, in the same method. Most of those were relaxed by a learned potential and then loosely by DFT, which in a few left the potential's cell as it was.", "In our tests the cohesive energies of 22 transition metals missed by 0.4 eV per atom on average, and a compound carries its elements' errors in proportion.", "The states at the Fermi level are averaged over about 0.1 eV.", "A label such as V1 counts that element's sites, in the structure's order.", "The formation energy is relative to bcc V, bcc W and hcp Ru.", "Our list of phases has no other structure of this formula, so none was compared."], "values": {"formation_energy_eV_per_atom": -0.162, "energy_above_hull_meV_per_atom": 32, "cohesive_energy_eV_per_atom": 6.31, "band_gap_eV": 0.0, "states_at_fermi_level_per_eV_per_atom": 0.5, "unenhanced_sommerfeld_coefficient_mJ_per_K2_per_mol_of_atoms": 1.18, "density_g_per_cm3": 12.75, "volume_Å3_per_atom": 14.21, "magnetic_order": "none", "formation_energy_with_spin_orbit_eV_per_atom": -0.154, "band_gap_with_spin_orbit_eV": 0.0, "states_at_fermi_level_with_spin_orbit_per_eV_per_atom": 0.51, "dimensions_of_bonding": 3, "is_polar": false, "nearest_neighbours_Å": {"V–Ru": 2.63, "V–W": 2.64}, "neighbours": {"V1": "8 W at 2.65 Å and 6 V (4 at 3.05 and 2 at 3.10 Å)", "V2": "8 W (4 at 2.64 and 4 at 2.66 Å) and 6 V (4 at 3.05, 1 at 3.06 and 1 at 3.10 Å)", "V3": "4 Ru at 2.63 Å, 4 W at 2.64 Å and 6 V (1 at 3.00, 4 at 3.05 and 1 at 3.06 Å)", "W1": "8 V (4 at 2.65 and 4 at 2.66 Å) and 6 W (4 at 3.05, 1 at 3.08 and 1 at 3.09 Å)", "W2": "8 V at 2.64 Å, 1 Ru at 3.03 Å and 5 W (4 at 3.05 and 1 at 3.09 Å)", "Ru": "8 V at 2.63 Å, 2 W at 3.03 Å and 4 Ru at 3.05 Å"}, "lowest_mixture_of_other_formulas": [{"formula": "VW2", "space_group": "I4/mmm", "share_of_atoms": 0.6, "formation_energy_eV_per_atom": -0.096, "structure_is_from": "OQMD"}, {"formula": "V3Ru", "space_group": "Immm", "share_of_atoms": 0.4, "formation_energy_eV_per_atom": -0.341, "structure_is_by_analogy": true}], "energy_above_that_mixture_meV_per_atom": 32}, "structure": {"cell": {"a": 3.047, "c": 15.311}, "sites": [["V", "1a", 0, 0, 0], ["V", "2g", 0, 0, 0.2023], ["V", "2g", 0, 0, 0.4019], ["W", "2h", 0.5, 0.5, 0.1007], ["W", "2h", 0.5, 0.5, 0.3024], ["Ru", "1d", 0.5, 0.5, 0.5]], "relaxed_in": "r²SCAN", "before_relaxation": {"source": "a calculated one from the Alexandria database", "space_group": "P4/mmm", "cell": {"a": 3.067, "c": 15.389}, "sites": [["V", "1a", 0, 0, 0], ["V", "2g", 0, 0, 0.2021], ["V", "2g", 0, 0, 0.4015], ["W", "2h", 0.5, 0.5, 0.1008], ["W", "2h", 0.5, 0.5, 0.3023], ["Ru", "1d", 0.5, 0.5, 0.5]]}}, "notes_on_the_results": {"notes": ["No lower state came from starting with parallel or opposed spins."]}, "run_times": {"relaxation_and_ground_state": ["The learned potential PET-OMat, first guess at the structure, which DFT may not use (10 atoms): 12 s on 4 vCPUs (AMD EPYC).", "r²SCAN single point, 13 runs (10 atoms): from 13 s (256 k-points, light settings) to 44 s (256 k-points, spin-polarised, light settings) on 4 vCPUs (Intel Xeon), summing to 5.6 min.", "r²SCAN single point, 5 runs (20 atoms, 128 k-points, spin-polarised, light settings): 7 to 25 s each on 16 vCPUs, summing to 63 s.", "r²SCAN relaxation, 2 runs (10 atoms): 9 s (288 k-points, 5 steps) and 17 s (676 k-points, 4 steps) on 16 vCPUs (Intel Xeon).", "r²SCAN single point with band energies (10 atoms, 324 k-points, bands at 162 k-points): 6 s on 16 vCPUs (AMD EPYC).", "r²SCAN single point with density of states (10 atoms, 162 k-points, 1,296-point k-mesh for the density of states): 30 s on 4 vCPUs (Intel Xeon).", "r²SCAN+SOC single point with density of states (10 atoms, 162 k-points, 1,296-point k-mesh for the density of states): 21 s on 16 vCPUs (Intel Xeon).", "Together these used 56 vCPU-minutes."]}}